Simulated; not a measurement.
{"formula": "FePt5Cu4", "space_group": "P4/mmm", "property": "magnetic ground state among collinear orders", "method": {"name": "r²SCAN", "program": "dft", "known_error": "On metals of V to Ni other than oxides and halides in our tests, it told rightly whether a magnet has a net moment or is an antiferromagnet in 82 of 96, made strong magnets' net moments 14% too large on average, and gave moments to 13 of 22 that have no magnetic order. Its competing phases and elements may have used any of our builds. Put on one zero, their energies agreed within 0.13 meV per atom in nine of ten, but about one magnetic run in fifty ended in another state."}, "notes": ["The moments are spins alone, and a site's is that within a sphere whose radius is about 0.4 of its atom's shortest bond.", "A label such as Pt2 counts that element's sites, in the structure's order.", "The values with spin–orbit coupling rest on a further run, with no atom moved and the spins started along c. All the others leave it out.", "r²SCAN puts the magnetic metals Cr, Fe and Co too low in energy beside many of their compounds, so one that has been made can seem unstable, most of all where that element is among its competing phases.", "Plain r²SCAN's moments in the antiferromagnetic metals that we tested were about right where the measured ones are large, but 1 to 2 μB too high where those are about 2 μB or less. Plain r²SCAN also gives moments, small or large, to many metals that have no magnetic order."], "caution": "Some of these results are doubtful; see the notes after them.", "values": {"magnetic_order": "antiferromagnetic", "kind_of_order_is_decided_in_this_method": true, "net_moment_μB_per_formula_unit": 0.0, "site_moments_μB": {"Fe": [3.35, -3.35], "Pt2": [0.3, -0.3]}, "with_spin_orbit": {"sizes_of_spin_moments_μB": {"Fe": 3.33, "Pt": {"from": 0.0, "to": 0.28}}}, "without_it_on_the_same_k_points": {"sizes_of_spin_moments_μB": {"Fe": 3.34, "Pt": {"from": 0.0, "to": 0.29}}}, "list_of_orders": [{"order": "parallel spins", "energy_meV_per_magnetic_atom": 0}, {"order": "the ground state's order (spins opposed in none of the Fe–Fe pairs at 2.76 Å and all at 17.74 Å)", "energy_meV_per_magnetic_atom": 2.8}, {"order": "spins opposed in all of the Fe–Fe pairs at 2.76 Å and none at 17.74 Å", "energy_meV_per_magnetic_atom": 33}, {"order": "spins opposed in all of the Fe–Fe pairs at 2.76 Å and all at 17.74 Å", "energy_meV_per_magnetic_atom": 56}]}, "structure": {"cell": {"a": 2.758, "c": 17.82}, "sites": [["Fe", "1a", 0, 0, 0], ["Pt", "1d", 0.5, 0.5, 0.5], ["Pt", "2h", 0.5, 0.5, 0.1005], ["Pt", "2h", 0.5, 0.5, 0.301], ["Cu", "2g", 0, 0, 0.2023], ["Cu", "2g", 0, 0, 0.4006]], "relaxed_in": "r²SCAN", "starting_structure": "a calculated one from the Alexandria database"}, "ground_state": {"method": "r²SCAN", "program": "dft", "energy_above_hull_meV_per_atom": 31}, "notes_on_the_results": {"notes": ["By their coarse meshes of k-points, the list's energies can be several meV off.", "Spins are parallel out to 17.66 Å, and opposed in all of the Fe–Fe pairs at 17.82 Å and in all at 18.03 Å. The spins form alternating (001) layers, 17.8 Å apart.", "This is the lowest state found from ten collinear starts. The list's distances and energies, per Fe, are from rougher runs with fewer k-points, on the structure relaxed from parallel spins. With the two compared states relaxed and with the full k-points, this state lies 10.8 meV per Fe below parallel spins. The list leaves out further states, from +58 up."]}}